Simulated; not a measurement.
{"formula": "Ta4MnCo", "space_group": "I422", "property": "relaxed structure and formation energy", "method": {"name": "r²SCAN", "program": "our DFT code", "known_error": "On magnetic metals in our tests, it missed measured formation enthalpies by 0.08 eV per atom and volumes by 2% on average. Its competing phases and elements may have used any of our builds. Put on one zero, their energies agreed within 0.13 meV per atom in nine of ten, but about one magnetic run in fifty ended in another state."}, "notes": ["A learned potential took the relaxation's first steps, and DFT finished it. No distortion of lower symmetry was looked for, except any that an order of spins or orbitals brings, so the crystal may be unstable against one.", "The values with spin–orbit coupling rest on a further run, with no atom moved and the spins started along c. All the others leave it out. In our tests on six compounds, our DFT code and VASP differed by 0.01 eV per atom on average in the coupling's effect on the formation energy.", "The hull is built from a list of measured and predicted phases of these elements, in the same method. Most of those were relaxed by a learned potential and then loosely by DFT, which in a few left the potential's cell as it was.", "In our tests the cohesive energies of 22 transition metals missed by 0.4 eV per atom on average, and a compound carries its elements' errors in proportion.", "The states at the Fermi level are averaged over about 0.1 eV.", "The formation energy is relative to bcc Ta, antiferromagnetic δ-Mn (lower in r²SCAN than its usual form) and ferromagnetic fcc Co (lower in r²SCAN than its usual form).", "Our list of phases has no other structure of this formula, so none was compared.", "r²SCAN puts the magnetic metals Cr, Fe and Co too low in energy beside many of their compounds, so one that has been made can seem unstable, most of all where that element is among its competing phases. In our tests, the formation energies of CoSb, Co₂P, Zr₂Co, HfCo₂, FeGe, FeSi and Cr₃Si lay about 0.1 to 0.2 eV per atom above measured ones, but those of Pt's alloys with Cr or Fe (CrPt₃, FePt, FePt₃ and Fe₃Pt) lay about as far below.", "r²SCAN can give a metal moments that are too large, or that the real one lacks, and can choose the wrong order."], "values": {"formation_energy_eV_per_atom": -0.054, "energy_above_hull_meV_per_atom": 81, "cohesive_energy_eV_per_atom": 6.68, "band_gap_eV": 0.0, "states_at_fermi_level_per_eV_per_atom": 0.89, "unenhanced_sommerfeld_coefficient_mJ_per_K2_per_mol_of_atoms": 2.1, "density_g_per_cm3": 14.67, "volume_Å3_per_atom": 15.8, "magnetic_order": "ferromagnetic", "kind_of_order_is_decided_in_this_method": true, "net_moment_μB_per_formula_unit": 1.92, "formation_energy_with_spin_orbit_eV_per_atom": -0.067, "band_gap_with_spin_orbit_eV": 0.0, "states_at_fermi_level_with_spin_orbit_per_eV_per_atom": 0.87, "dimensions_of_bonding": 3, "is_polar": false, "nearest_neighbours_Å": {"Mn–Co": 2.48, "Ta–Mn": 2.63}, "neighbours": {"Ta": "2 Mn at 2.63 Å, 2 Co at 2.63 Å and 11 Ta at 2.81 to 3.28 Å", "Mn": "2 Co at 2.48 Å and 8 Ta at 2.63 Å", "Co": "2 Mn at 2.48 Å and 8 Ta at 2.63 Å"}, "lowest_mixture_of_other_formulas": [{"formula": "Ta2Co", "space_group": "I4/mcm", "share_of_atoms": 0.5, "formation_energy_eV_per_atom": -0.18, "structure_is_from": "the Materials Project"}, {"formula": "TaMn", "space_group": "Pm-3m", "share_of_atoms": 0.333, "formation_energy_eV_per_atom": -0.131, "structure_is_by_analogy": true}, {"formula": "Ta", "space_group": "P-42_1m", "share_of_atoms": 0.167, "formation_energy_eV_per_atom": -0.01, "lies_below_the_elements_reference": true, "structure_is_from": "the Materials Project"}], "energy_above_that_mixture_meV_per_atom": 81}, "structure": {"cell": {"a": 6.18, "c": 4.965}, "sites": [["Ta", "8j", 0.3392, 0.8392, 0.25], ["Mn", "2a", 0, 0, 0], ["Co", "2b", 0, 0, 0.5]], "relaxed_in": "r²SCAN", "before_relaxation": {"source": "a calculated one from the Alexandria database", "space_group": "I422", "cell": {"a": 6.109, "c": 5.098}, "sites": [["Ta", "8j", 0.3364, 0.8364, 0.25], ["Mn", "2a", 0, 0, 0], ["Co", "2b", 0, 0, 0.5]]}}, "notes_on_the_results": {"notes": ["The relaxed crystal is itself among the listed phases, one built by analogy with a form of Ta₄CoNi."]}, "run_times": {"relaxation_and_ground_state": ["The learned potential PET-OMat, first guess at the structure, which DFT may not use (6 atoms): 9 s on 4 vCPUs (AMD EPYC).", "Our DFT code, r²SCAN single point, 19 runs: from 11 s (6 atoms, 5×5×5 k-mesh, spin-polarised) to 73 s (12 atoms, 160 k-points, spin-polarised, light settings) on 4 vCPUs (Intel Xeon), summing to 10 min.", "Our DFT code, r²SCAN single point, 7 runs (spin-polarised): from 14 s (12 atoms, 180 k-points, light settings) to 2.7 min (24 atoms, 320 k-points) on 16 vCPUs, summing to 5.8 min.", "Our DFT code, r²SCAN relaxation (6 atoms, 360 k-points, spin-polarised, 6 steps): 35 s on 4 vCPUs (Intel Xeon).", "Our DFT code, r²SCAN relaxation, 2 runs (spin-polarised): 25 s (12 atoms, 180 k-points, 4 steps) and 66 s (24 atoms, 120 k-points, 5 steps) on 16 vCPUs.", "Our DFT code, r²SCAN single point with band energies (6 atoms, 1,280 k-points, bands at 216 k-points, spin-polarised): 15 s on 16 vCPUs (AMD EPYC).", "Our DFT code, r²SCAN single point with density of states (6 atoms, 6×6×6 k-mesh, 12×12×12 k-mesh for the density of states, spin-polarised): 29 s on 4 vCPUs (Intel Xeon).", "Our DFT code, r²SCAN+SOC single point with density of states (6 atoms, 6×6×6 k-mesh, 12×12×12 k-mesh for the density of states): 23 s on 16 vCPUs (AMD EPYC).", "Together these used 2.9 vCPU-hours."]}}